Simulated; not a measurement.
{"formula": "SrIn2O4", "space_group": "Pnma", "property": "relaxed structure and ground state", "method": {"name": "r²SCAN", "program": "VASP 6.6.1", "in_general": "The crystal is relaxed with density functional theory in VASP, a plane-wave PAW code, using r²SCAN, a meta-GGA functional, with spin. DFT starts from a learned potential's guess (PET-MAD or PET-OMat) where that lies near the starting structure, and from the starting structure too where the guess goes far. A few collinear magnetic orders are tried wherever a moment survives, and the relaxation keeps the starting symmetry unless such an order lowers it. All this is at 0 K, for perfectly ordered crystals, without zero-point energy, spin–orbit coupling, a Hubbard U or long-range dispersion forces. VASP gives the energies, forces and stresses, and our own optimiser moves the atoms and the cell, with the stress corrected for the finite cutoff."}, "values": {"volume_Å3_per_atom": 13.29, "density_g_per_cm3": 6.81, "formation_energy_eV_per_atom": -2.247, "cohesive_energy_eV_per_atom": 4.79, "band_gap_eV": 2.59, "least_direct_gap_eV": 2.64, "magnetic_order": "none"}, "structure": {"cell": {"a": 9.85, "b": 3.276, "c": 11.533}, "sites": [["Sr", "4c", 0.2441, 0.25, 0.1526], ["In", "4c", 0.0694, 0.25, 0.3887], ["In", "4c", 0.0812, 0.25, 0.8939], ["O", "4c", 0.0806, 0.25, 0.5745], ["O", "4c", 0.2933, 0.25, 0.8334], ["O", "4c", 0.3791, 0.25, 0.5211], ["O", "4c", 0.4772, 0.25, 0.2828]], "relaxed_in": "r²SCAN", "starting_structure": "a measured one from the Crystallography Open Database", "before_relaxation": {"space_group": "Pnma", "cell": {"a": 9.809, "b": 3.265, "c": 11.449}, "sites": [["Sr", "4c", 0.2447, 0.25, 0.1528], ["In", "4c", 0.0708, 0.25, 0.3889], ["In", "4c", 0.0804, 0.25, 0.8936], ["O", "4c", 0.083, 0.25, 0.571], ["O", "4c", 0.296, 0.25, 0.827], ["O", "4c", 0.379, 0.25, 0.519], ["O", "4c", 0.477, 0.25, 0.278]]}}, "measured": ["Measured at an unlisted temperature: a = 9.809 Å, b = 3.265 Å and c = 11.449 Å (Zeitschrift für anorganische und allgemeine Chemie, 1973; COD 2002261). The relaxed volume is 1.5% larger. In the measured cell, the relaxed fractional coordinates put every atom within 0.08 Å of its measured place."], "notes_on_the_results": {"notes": ["Relaxed SrIn₂O₄: space group Pnma, 28 atoms in the primitive cell, 13.29 Å³ per atom, 6.81 g/cm³", "Neighbours: Sr has 8 O at 2.54 to 2.74 Å. In1 and In2 have 6 O at 2.15 to 2.25 Å [InO₆ octahedron, angles 81 to 105°]. O1, O2 and O3 have 3 In at 2.15 to 2.25 Å and 2 Sr at 2.54 to 2.68 Å. O4 has 3 In (2 at 2.16 and 1 at 2.18 Å) and 2 Sr at 2.73 and 2.74 Å. The shortest Sr–In distance is 3.22 Å, Sr–Sr 3.28 Å and In–In 3.28 Å.", "Formation energy: −2.247 eV per atom, from fcc Sr (space group Fm-3m, ferromagnetic in r²SCAN, unlike the real metal; the moments lower it by about 8 meV per atom), tetragonal In (space group I4/mmm) and O₂ molecules.", "Magnetism: no moments survive from a start with parallel spins.", "Band gap (r²SCAN): 2.59 eV, indirect, from a point near k = (0, 0.19, 0.41) to Γ. The least direct gap is 2.64 eV, at Γ. Here k is in the reciprocal axes of the conventional cell."]}, "run_times": {"this_calculation": ["VASP, r²SCAN single point (28 atoms, 12 k-points, spin-polarised, light settings): 21 min on 4 vCPUs (AMD EPYC).", "VASP, r²SCAN single point (28 atoms, 81 k-points): 5.3 min on 16 vCPUs (Intel Xeon).", "The learned potential PET-OMat, finite-difference Hessian to precondition DFT's relaxation (28 atoms): 12 s on 4 vCPUs (Intel Xeon).", "VASP, r²SCAN relaxation (28 atoms, 12 k-points, 2 steps): 8.4 min on 16 vCPUs (AMD EPYC).", "VASP, r²SCAN single point with band energies (28 atoms, 24 k-points, bands at 119 k-points): 39 min on 16 vCPUs (AMD EPYC).", "Together these used 16 vCPU-hours."]}}